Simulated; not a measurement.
{"material": "amorphous SiO₂/largely crystalline HfO₂ with an oxide layer of Ho", "family": "dipole layers between amorphous silica and largely crystalline hafnia", "design": {"dopant": "Ho", "codopant": null, "share": 50}, "added_cations_1e14_per_cm2": {"Ho": 7.26}, "method": "Learned potentials made this structure. NEP89 quenched the two films, and PET-MAD relaxed them, and then, with every mass set to 25 u, melted the middle of the stack at 5000 K, held it at 3200 K for 4.5 ps, cooled it to 1400 K in 9 ps and then to 100 K, and relaxed it. r²SCAN in our DFT code at 500 eV (PAW, Γ point, dipole correction) then relaxed it for up to 12 steps, towards 0.12 eV/Å. Atoms tagged 0 stayed where the potentials put them, and those tagged 2 moved as one body. The undoped stacks' and crystalline oxides' values were calculated beforehand in our DFT code, with the same PAW files. A threshold shift is the vacuum step of a blank, which is the same stack with a layer of HfO₂, less this stack's. The learned potential is poor for open 4f shells, so it melted Y in place of Ho, and only the DFT relaxation tells the two apart. There Ho is trivalent, with its 4f electrons held in the core, so their levels are left out of the gap.", "check_against_measurements": "This method missed its check: for six elements, differences between mean shifts were 0.32 V off, where 0.25 was allowed and predicting no change gives 0.44. That supports a large change's direction, and not its size. The other quantities are unchecked. No measured shift was compared for Ho.", "limits": "There is no silicon channel, gate metal or fixed charge, and the layer was put at the interface by hand. The potentials have no explicit long-range electrostatics. PET-MAD's energies favour large dipoles more than r²SCAN's do, so it probably exaggerates differences between layers. The slab's free faces can set its gap. The melt's height is fixed by an assumed volume for each oxide, which the added thickness mostly repeats.", "note": "This is one small glass. Its step scatters from glass to glass by 0.6 to 1.2 V, depending on the layer, so only the mean of many is a prediction. A state's shares are as our DFT code divides it among the atoms, and another division would give other shares.", "caution": "Some of these results are doubtful; see the notes after them.", "zero_of_the_shifts": "The blank only adds HfO₂ to HfO₂, which should shift nothing, yet its vacuum step lies 0.26 ± 0.05 V from that of the stack with no layer, for an unknown cause. So the zero of these shifts is unsure by about that much, and those from the blank were mostly more negative than the measured ones.", "threshold_shift_of_all_cells_V": {"mean": -0.288, "standard_error": 0.065, "cells": 128, "mean_from_the_stack_with_no_layer": -0.023}, "r2SCAN": {"vacuum_step_hafnia_less_silica_eV": -1.747, "slab_gap_eV": 4.09, "highest_filled_state_shares": {"O": 0.94, "Si": 0.04, "Hf": 0.0, "Ho": 0.02}, "lowest_empty_state_shares": {"O": 0.42, "Si": 0.0, "Hf": 0.57, "Ho": 0.01}, "threshold_shift_V": 0.772, "largest_force_left_eV_per_angstrom": 0.085, "dopants": {"Ho": {"effective_coordination_number": 5.05, "oxygen_bond_angstrom": 2.247, "share_of_its_oxygens_on_Si": 0.31, "share_of_its_oxygens_on_Hf": 0.65}}, "Si_O_Si_bridges": 44, "oxygens_on_one_Si": 8, "O_O_bonds": 0}, "structure_from_the_learned_potentials": {"cell_angstrom": [10.5, 10.5, 29.0], "elements": "O O O O O O Si O Si Si Si O O O O O Si Si Si O O O O O O Si Si Si O O O Si O O O O Si O O O O Si O O O O Si Si O O Si Si O O Si O O O O O Si Si Si Si O O O Si O O O Si O O Hf O O Hf O Hf O O O Hf O Hf O O O O Hf O Hf Hf Hf Hf O O O O O O Hf O O O Hf O Hf O O O O Hf O O Hf Hf O O O Hf O O Hf O Hf O O O Hf Hf O O O Hf Hf O O O O Hf O O O O O Ho O O O O Ho O Ho O Ho Ho O Ho Ho O O Ho", "tags": "10111001101101000101001001100010000101111001000010001111001111100101010121112212222122111221211121121122211112112222121221122112211122122111222111111111111111111111", "positions_angstrom": [[7.7, 2.653, 9.491], [5.072, 6.774, 6.321], [5.558, 6.279, 9.793], [7.579, 4.402, 11.245], [7.545, 10.036, 12.704], [7.881, 7.636, 5.984], [1.552, 8.604, 6.327], [5.842, 8.626, 10.824], [3.96, 6.098, 9.584], [4.148, 9.952, 6.159], [8.311, 0.386, 11.61], [3.207, 7.576, 9.802], [2.979, 3.093, 6.228], [7.094, 7.392, 12.831], [3.766, 5.393, 8.051], [9.77, 1.144, 8.416], [4.413, 2.364, 6.46], [5.638, 8.1, 12.376], [8.202, 1.289, 8.82], [3.437, 4.996, 10.614], [1.189, 4.68, 7.81], [5.832, 3.13, 6.152], [4.419, 1.035, 12.865], [2.469, 7.542, 7.191], [9.342, 5.638, 5.263], [8.485, 7.364, 11.986], [4.16, 1.701, 11.418], [9.357, 4.074, 5.71], [6.7, 7.83, 8.176], [0.802, 9.751, 7.19], [0.864, 6.812, 9.694], [0.252, 5.694, 8.671], [4.373, 0.968, 5.612], [9.897, 6.681, 7.671], [2.63, 5.498, 5.728], [8.044, 7.425, 10.402], [3.447, 0.871, 8.613], [7.838, 1.907, 11.964], [1.019, 9.579, 9.556], [5.481, 2.614, 11.033], [9.342, 5.987, 12.063], [7.42, 2.819, 6.432], [1.883, 1.278, 8.43], [1.519, 8.577, 11.703], [0.444, 3.66, 5.622], [4.423, 2.023, 8.048], [1.805, 4.212, 6.354], [0.62, 0.262, 8.429], [5.276, 9.153, 13.567], [3.784, 10.035, 7.752], [9.432, 7.019, 6.131], [6.34, 7.835, 6.598], [9.615, 8.362, 12.565], [9.789, 4.813, 9.64], [6.54, 7.579, 9.769], [2.092, 5.156, 12.853], [8.34, 2.939, 5.024], [7.462, 1.465, 7.365], [4.454, 7.039, 12.448], [3.807, 0.693, 10.195], [3.18, 4.27, 12.026], [9.226, 4.611, 11.149], [1.683, 8.152, 10.116], [3.541, 6.37, 6.776], [8.438, 3.956, 7.108], [7.972, 0.153, 9.99], [2.795, 9.296, 5.454], [7.063, 2.911, 10.948], [5.598, 9.187, 6.034], [9.949, 0.241, 11.853], [0.24, 7.899, 5.587], [0.328, 9.442, 12.461], [7.795, 3.032, 21.958], [3.693, 1.234, 20.32], [2.85, 6.692, 19.852], [3.978, 6.411, 18.026], [7.794, 10.034, 21.959], [3.956, 1.279, 22.455], [2.141, 5.455, 15.797], [1.291, 6.528, 23.55], [7.838, 1.281, 23.915], [10.323, 6.53, 22.156], [10.322, 3.03, 22.158], [7.696, 3.225, 19.794], [2.586, 4.778, 23.926], [1.291, 3.028, 23.551], [3.078, 9.085, 17.996], [5.255, 10.489, 15.922], [1.32, 6.48, 18.598], [7.838, 4.78, 23.914], [6.545, 3.027, 23.545], [5.439, 3.666, 16.435], [9.208, 4.779, 22.443], [2.381, 2.752, 19.799], [4.872, 4.391, 18.23], [10.466, 8.126, 18.803], [0.145, 1.278, 23.971], [5.898, 2.781, 19.065], [0.438, 8.178, 16.799], [5.399, 1.277, 23.976], [3.324, 3.102, 18.1], [0.355, 1.174, 16.656], [1.291, 10.027, 23.551], [0.144, 4.779, 23.972], [2.545, 6.532, 21.969], [8.895, 4.798, 20.32], [7.813, 6.542, 19.752], [8.89, 6.978, 18.075], [6.896, 9.886, 14.674], [10.321, 10.028, 22.16], [8.726, 1.341, 20.279], [1.27, 0.882, 19.619], [5.069, 10.028, 22.163], [6.545, 6.527, 23.544], [2.586, 1.282, 23.928], [5.398, 8.277, 23.976], [2.238, 7.174, 16.818], [9.208, 1.279, 22.443], [6.446, 0.017, 18.518], [2.543, 3.033, 21.968], [7.796, 6.532, 21.958], [7.807, 9.875, 19.795], [3.522, 4.743, 20.205], [2.586, 8.28, 23.925], [3.958, 8.278, 22.454], [9.068, 8.205, 20.374], [8.944, 7.792, 16.072], [5.398, 4.778, 23.976], [7.837, 8.28, 23.913], [8.892, 9.606, 15.163], [2.728, 9.949, 19.812], [10.15, 1.443, 18.458], [0.144, 8.277, 23.973], [5.069, 3.028, 22.163], [0.182, 3.114, 14.88], [6.545, 10.027, 23.545], [9.209, 8.278, 22.443], [6.55, 5.152, 19.168], [0.772, 3.147, 18.619], [6.655, 8.161, 19.42], [5.07, 6.527, 22.162], [3.956, 4.778, 22.455], [2.543, 10.034, 21.969], [8.408, 2.522, 18.036], [3.178, 1.846, 15.224], [6.895, 8.243, 16.088], [9.397, 9.922, 18.505], [5.035, 2.559, 14.445], [2.899, 2.728, 11.615], [10.056, 3.629, 12.067], [3.283, 8.025, 15.347], [9.423, 6.376, 14.943], [3.384, 10.187, 14.496], [3.964, 8.299, 20.372], [9.896, 1.088, 14.7], [4.389, 4.222, 13.187], [3.628, 6.16, 14.127], [5.338, 8.767, 17.611], [7.297, 1.39, 15.041], [0.078, 4.915, 13.771], [6.487, 1.704, 17.156], [1.032, 10.103, 13.772], [1.386, 8.447, 20.153], [1.739, 3.056, 16.388]]}, "structure_after_r2SCAN": {"cell_angstrom": [10.5, 10.5, 29.0], "elements": "O O O O O O Si O Si Si Si O O O O O Si Si Si O O O O O O Si Si Si O O O Si O O O O Si O O O O Si O O O O Si Si O O Si Si O O Si O O O O O Si Si Si Si O O O Si O O O Si O O Hf O O Hf O Hf O O O Hf O Hf O O O O Hf O Hf Hf Hf Hf O O O O O O Hf O O O Hf O Hf O O O O Hf O O Hf Hf O O O Hf O O Hf O Hf O O O Hf Hf O O O Hf Hf O O O O Hf O O O O O Ho O O O O Ho O Ho O Ho Ho O Ho Ho O O Ho", "tags": "10111001101101000101001001100010000101111001000010001111001111100101010121112212222122111221211121121122211112112222121221122112211122122111222111111111111111111111", "positions_angstrom": [[7.674, 2.63, 9.506], [5.072, 6.774, 6.321], [5.584, 6.212, 9.759], [7.554, 4.357, 11.248], [7.52, 9.948, 12.631], [7.881, 7.636, 5.984], [1.552, 8.604, 6.327], [5.83, 8.554, 10.795], [3.979, 6.054, 9.58], [4.148, 9.952, 6.159], [8.296, 0.336, 11.584], [3.226, 7.529, 9.805], [2.979, 3.093, 6.228], [7.117, 7.354, 12.815], [3.766, 5.393, 8.051], [9.77, 1.144, 8.416], [4.413, 2.364, 6.46], [5.628, 7.973, 12.323], [8.202, 1.289, 8.82], [3.467, 4.89, 10.549], [1.189, 4.68, 7.81], [5.832, 3.13, 6.152], [4.34, 0.905, 12.824], [2.469, 7.542, 7.191], [9.342, 5.638, 5.263], [8.504, 7.299, 11.954], [4.136, 1.605, 11.392], [9.357, 4.074, 5.71], [6.7, 7.83, 8.176], [0.802, 9.751, 7.19], [0.87, 6.797, 9.699], [0.252, 5.694, 8.671], [4.373, 0.968, 5.612], [9.897, 6.681, 7.671], [2.63, 5.498, 5.728], [8.05, 7.374, 10.378], [3.447, 0.871, 8.613], [7.822, 1.849, 11.967], [1.026, 9.56, 9.549], [5.462, 2.534, 11.061], [9.342, 5.916, 12.035], [7.42, 2.819, 6.432], [1.883, 1.278, 8.43], [1.564, 8.566, 11.682], [0.444, 3.66, 5.622], [4.423, 2.023, 8.048], [1.805, 4.212, 6.354], [0.62, 0.262, 8.429], [5.21, 9.026, 13.486], [3.784, 10.035, 7.752], [9.432, 7.019, 6.131], [6.34, 7.835, 6.598], [9.648, 8.293, 12.499], [9.757, 4.809, 9.6], [6.546, 7.52, 9.748], [2.047, 5.068, 12.718], [8.34, 2.939, 5.024], [7.462, 1.465, 7.365], [4.518, 6.843, 12.364], [3.823, 0.602, 10.167], [3.139, 4.15, 11.931], [9.202, 4.565, 11.101], [1.708, 8.132, 10.095], [3.541, 6.37, 6.776], [8.438, 3.956, 7.108], [7.977, 0.128, 9.964], [2.795, 9.296, 5.454], [7.039, 2.863, 10.968], [5.598, 9.187, 6.034], [9.932, 0.197, 11.873], [0.24, 7.899, 5.587], [0.34, 9.388, 12.428], [7.744, 2.694, 21.782], [3.655, 0.892, 20.147], [2.801, 6.368, 19.676], [3.92, 6.102, 17.862], [7.743, 9.695, 21.782], [3.905, 0.94, 22.279], [2.077, 5.243, 15.613], [1.24, 6.189, 23.374], [7.787, 0.942, 23.739], [10.272, 6.191, 21.98], [10.271, 2.691, 21.982], [7.636, 2.912, 19.632], [2.534, 4.44, 23.75], [1.24, 2.689, 23.375], [3.058, 8.776, 17.827], [5.211, 10.276, 15.842], [1.275, 6.176, 18.421], [7.787, 4.442, 23.737], [6.494, 2.689, 23.369], [5.402, 3.402, 16.325], [9.157, 4.44, 22.267], [2.337, 2.41, 19.633], [4.806, 4.099, 18.1], [10.419, 7.788, 18.653], [0.094, 0.94, 23.795], [5.827, 2.482, 18.932], [0.393, 7.911, 16.66], [5.348, 0.939, 23.8], [3.248, 2.815, 17.937], [0.299, 0.97, 16.49], [1.24, 9.689, 23.375], [0.093, 4.441, 23.796], [2.494, 6.193, 21.793], [8.847, 4.476, 20.147], [7.764, 6.217, 19.57], [8.846, 6.652, 17.902], [6.871, 9.697, 14.584], [10.27, 9.689, 21.984], [8.696, 1.013, 20.111], [1.241, 0.537, 19.398], [5.018, 9.69, 21.987], [6.494, 6.189, 23.368], [2.535, 0.943, 23.751], [5.347, 7.939, 23.8], [2.202, 6.954, 16.664], [9.157, 0.94, 22.267], [6.419, -0.269, 18.372], [2.492, 2.694, 21.792], [7.745, 6.194, 21.782], [7.776, 9.557, 19.622], [3.492, 4.416, 20.042], [2.535, 7.942, 23.749], [3.907, 7.939, 22.277], [9.024, 7.873, 20.204], [8.893, 7.573, 15.944], [5.347, 4.44, 23.8], [7.786, 7.941, 23.736], [8.856, 9.405, 15.061], [2.687, 9.619, 19.64], [10.096, 1.136, 18.3], [0.093, 7.938, 23.797], [5.018, 2.69, 21.987], [0.118, 2.94, 14.759], [6.494, 9.688, 23.369], [9.158, 7.94, 22.266], [6.504, 4.834, 18.998], [0.7, 2.837, 18.519], [6.626, 7.848, 19.219], [5.019, 6.189, 21.985], [3.905, 4.439, 22.278], [2.492, 9.696, 21.793], [8.338, 2.197, 17.884], [3.14, 1.676, 15.155], [6.843, 8.023, 15.962], [9.352, 9.596, 18.328], [4.962, 2.417, 14.369], [2.85, 2.614, 11.519], [10.047, 3.552, 11.969], [3.206, 7.839, 15.181], [9.326, 6.169, 14.798], [3.35, 10.039, 14.429], [3.923, 7.961, 20.196], [9.804, 0.933, 14.579], [4.301, 4.06, 13.139], [3.565, 6.01, 13.997], [5.327, 8.524, 17.476], [7.29, 1.172, 14.977], [0.08, 4.758, 13.702], [6.404, 1.429, 17.029], [1.018, 10.024, 13.758], [1.349, 8.118, 19.991], [1.647, 2.83, 16.27]]}, "notes_on_the_results": {"known_limit": "Where our DFT code holds a lanthanide's 4f shell in the core, it uses pslibrary's PAW files with an added f projector. That projector was set by agreement with VASP, so a repeat in VASP isn't wholly independent. "}, "run_times": ["melt and quench of 2 cells with the learned potential PET-MAD, 64 runs (164 atoms): 2,412 to 5,199 s each on 4 vCPUs (AMD EPYC, Intel Xeon).", "r²SCAN relaxation in our DFT code, 128 runs (164 atoms): 117 to 1,041 s each on 16 vCPUs (AMD EPYC, Intel Xeon).", "HSE06 single point in our DFT code, 4 runs (164 atoms): 493 to 879 s each on 16 vCPUs (AMD EPYC, Intel Xeon)."]}